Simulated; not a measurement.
{"formula": "CsGdSeS", "space_group": "P-6m2", "property": "band gap", "method": {"name": "HSE06, without phonons or spin–orbit coupling", "program": "dft", "known_error": "In our tests on 150 semiconductors to which it gave 1 to 4 eV, HSE06 missed the measured gap by 0.3 eV on average, and was up to about 1 eV too narrow in ionic ones."}, "notes": ["Whether the gap is direct is judged in the zone of the magnetic cell, which is twice as large as the crystal's primitive cell and folds its bands.", "HSE06 with spin–orbit coupling isn't set up here for magnets.", "The remaining notes are on the crystal's structure and ground state.", "r²SCAN+rVV10 can choose the wrong magnetic order, or give one to a crystal that really has none."], "values": {"band_gap_eV": 2.79, "gap_type": "direct", "least_direct_gap_eV": 2.79, "band_gap_with_spin_orbit_eV": null}, "structure": {"cell": {"a": 4.176, "c": 16.325}, "sites": [["Cs", "1a", 0, 0, 0], ["Cs", "1d", "1/3", "2/3", 0.5], ["Gd", "2i", "2/3", "1/3", 0.2423], ["Se", "2g", 0, 0, 0.3408], ["S", "2h", "1/3", "2/3", 0.1541]], "relaxed_in": "r²SCAN+rVV10", "starting_structure": "a calculated one from the Open Quantum Materials Database"}, "ground_state": {"method": "r²SCAN+rVV10", "program": "dft", "energy_above_hull_meV_per_atom": 4, "band_gap_eV": 2.29, "magnetic_order": "antiferromagnetic"}, "run_times": {"this_property": ["HSE06 single point with band energies (16 atoms, 18 k-points, bands at 6 k-points, spin-polarised): 90 s on 16 vCPUs (Intel Xeon)."]}}